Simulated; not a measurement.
{"formula": "CuAg2Zn", "space_group": "Imm2", "property": "Bader charges", "method": {"name": "r²SCAN, with Bader's analysis of the density", "program": "our DFT code", "known_error": "In our tests on over 100 crystals, our DFT code's and VASP's mean charges of an element differed by 0.01 e in the median, and by about 0.3 e at most, in perchlorates, where our DFT code's match a calculation with all the electrons."}, "notes": ["A Bader charge is not an oxidation state: in a salt it's usually smaller, and in an alloy it also counts how the atoms share the space.", "Our own script averages the atoms' charges, and gives any maximum of the density on a bond between two like atoms of a non-metal or metalloid to those atoms.", "Electrons between the atoms, as in an electride, count as an atom's unless the density has a maximum there."], "values": {"mean_charges_e": {"Cu": 0.02, "Ag": -0.15, "Zn": 0.29}, "mean_basin_volumes_Å3": {"Cu": 12.9, "Ag": 17.0, "Zn": 12.7}}, "structure": {"cell": {"a": 3.052, "b": 4.417, "c": 8.84}, "sites": [["Cu", "2a", 0, 0, 0], ["Ag", "2a", 0, 0, 0.4739], ["Ag", "2b", 0, 0.5, 0.2484], ["Zn", "2b", 0, 0.5, 0.7206]], "relaxed_in": "r²SCAN", "starting_structure": "a calculated one from the Alexandria database"}, "ground_state": {"method": "r²SCAN", "program": "our DFT code", "energy_above_hull_meV_per_atom": 77, "magnetic_order": "none"}, "run_times": {"this_property": ["Our DFT code, r²SCAN single point with Bader charges (4 atoms, 3,645 k-points): 93 s on 4 vCPUs (Intel Xeon)."]}}